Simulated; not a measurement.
{"formula": "VO2", "space_group": "C2/m", "property": "effective masses", "method": {"name": "r²SCAN+U without spin–orbit coupling or phonons, as the bare bands' conductivity masses, averaged over each edge's carriers at 300 K", "program": "The DFT code and BoltzTraP2 26.3.1", "known_error": "We have no test on magnets, whose masses depend strongly on the functional and the U."}, "notes": ["A carrier's mass is the harmonic mean over directions.", "The distance to the next band is the least at one k-point, among the states within 0.1 eV of the edge.", "A density-of-states mass is that of one band with both spins which would hold as many carriers.", "The moments are held in their order, which a real crystal may have lost at 300 K. Another order, even of nearly the same energy, can halve or double a heavy mass.", "These masses can depend strongly on the U, and with the same U two codes differed by a quarter in one of our tests. Real carriers in such a crystal may hop as small polarons, which are left out.", "Coordinates of k are in the reciprocal axes of the conventional cell.", "The remaining notes are on the crystal's structure and ground state.", "A real form can lie above another if it is made at high pressure or temperature. DFT can also misrank two forms, as r²SCAN puts rutile above anatase, and hcp Co above bcc.", "r²SCAN+U can choose the wrong magnetic order, or give one to a crystal that really has none.", "A U can give moments to a compound with one d electron that really has none, as it does the metal SrVO₃, and VO₂, whose ions really pair."], "caution": "Some of these results are doubtful; see the notes after them.", "structure": {"cell": {"a": 8.878, "b": 5.993, "c": 4.458, "beta": 90.48}, "sites": [["V", "4g", 0, 0.2396, 0], ["V", "4i", 0.2582, 0, 0.4866], ["O", "4i", 0.0972, 0, 0.7979], ["O", "4i", 0.3956, 0, 0.1997], ["O", "8j", 0.149, 0.2561, 0.2984]], "relaxed_in": "r²SCAN+U (U = 1 eV on V)", "starting_structure": "a calculated one from the Materials Project"}, "values": {"electron_mass_mₑ": 1.1, "electron_masses_by_direction_mₑ": {"at 21° from the normal to the ab plane": 0.63, "along b": 1.4, "at 21° from a": 2.1}, "electron_density_of_states_mass_mₑ": 0.78, "effective_density_of_conduction_states_at_300_K_per_cm3": 1.7e+19, "conduction_bottom_at": "zone-boundary point k = (1, 0, −0.5)", "distance_to_the_next_conduction_band_of_its_spin_eV": 0.08, "distance_to_the_conduction_bottom_of_the_other_spin_eV": 0.93, "hole_mass_mₑ": 3.0, "hole_masses_by_direction_mₑ": {"along b": 1.7, "at 42° from c": 3.3, "at 42° from the normal to the bc plane": 9.8}, "hole_density_of_states_mass_mₑ": 4.7, "effective_density_of_valence_states_at_300_K_per_cm3": 2.5e+20, "valence_top_at": "near k = (0.39, 0.51, 0.09)", "distance_to_the_next_valence_band_of_its_spin_eV": 0.04, "distance_to_the_valence_top_of_the_other_spin_eV": 0.83}, "ground_state": {"method": "r²SCAN+U", "program": "dft", "energy_above_hull_meV_per_atom": 9, "magnetic_order": "ferromagnetic", "kind_of_order_is_decided_in_this_method": false}, "notes_on_the_results": {"notes": ["The gap of these bands, 0.45 eV, is well under HSE06's, 1.87, but HSE06 can overstate the gaps of such compounds, so either may be the nearer.", "The real crystal may be a metal, without these band edges.", "The remaining notes are on the crystal's structure and ground state.", "The crystal lies 9 meV per atom above another structure of this formula, one from our own calculations in space group P2_1/c.", "The magnetic order is undecided, since the lowest states are too close to rank with confidence.", "The gap depends on the order: in r²SCAN+U and on the same k-points, another state, with opposed spins and no net moment, has a gap that is 0.49 eV wider."]}, "run_times": {"this_property": ["r²SCAN+U single point with band energies, 6 runs (12 atoms, 400 k-points, spin-polarised): from 25 s (bands at 267 k-points) to 63 s (bands at 320 k-points) on 16 vCPUs, summing to 3.5 min.", "BoltzTraP2, band interpolation and Boltzmann transport (12 atoms, 9 bands, 633 irreducible k-points): 13 s on 4 vCPUs (Intel Xeon).", "Together these used 57 vCPU-minutes."]}}